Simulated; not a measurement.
{"series": "Exchange of hydroxide, oxide or water for C₆H₈O₇, to give B(III) with 1 × citrate, at a net charge of q", "what_changes": "the net charge q, by protons", "about": "These values are gathered from the members' own records, and the series may have further members that aren't given here. A pair of members is compared in the methods that have both. The methods disagree on it if two put it in opposite orders, each by more than any stated margin, and it's otherwise too close to tell if one is within that margin. Signs are counted likewise. A percentage is null where the mean size is within the margin. Agreement between methods doesn't show that they're right.", "quantities": [{"quantity": "log₁₀ K of exchange, with 12 outer waters", "methods_and_checks": ["Single points in def2-TZVPD and SMD water, with any CCSD(T) in a local approximation (DLPNO) and near its basis limit, on B3LYP-D4's structures and vibrations of the lowest forms that a learned potential proposed, at 25 °C. Any CCSD(T) has ωB97M-V's outer waters. All methods share their arrangements, which scatter by about 6 kJ/mol a solute, so small differences between members may be chance. We found too few measured constants of this sort to check it. As a rough guide, this is the check of our binding constants. Against 553 binding constants that were measured, or follow from measured constants, ωB97M-V's values with 12 outer waters were 2.5 powers of ten off on average (50% of their mean size), with a mean error of +1.8."], "members": [{"member": "q = 0", "note": "[B(OH)₃] + C₆H₈O₇ ⇌ [B(C₆H₆O₇)(OH)(H₂O)] + H₂O.", "ωB97M-V": 0.7, "PBE0-D3(BJ)": 2.3, "r²SCAN-D4": 1.4, "CCSD(T)": 0.4}, {"member": "q = −1", "note": "[B(OH)₄]⁻ + C₆H₈O₇ ⇌ [B(C₆H₅O₇)(OH)]⁻ + 3 H₂O.", "ωB97M-V": 6.0, "PBE0-D3(BJ)": 8.1, "r²SCAN-D4": 5.1, "CCSD(T)": 7.1}], "agreement": {"margin": 0.5, "all methods": {"on_each_member's_sign": {"agree": 1, "disagree": 0, "too_close_to_tell": 1}, "on_each_pair's_order": {"agree": 1, "disagree": 0}}, "PBE0-D3(BJ) against ωB97M-V": {"on_each_member's_sign": {"agree": 2, "disagree": 0}, "on_each_pair's_order": {"agree": 1, "disagree": 0}, "mean_difference": 1.85, "mean_absolute_difference_as_percent_of_the_mean_size": 55.2, "mean_absolute_difference_in_changes_between_members_as_percent_of_their_mean_size": 9.4}, "r²SCAN-D4 against ωB97M-V": {"on_each_member's_sign": {"agree": 2, "disagree": 0}, "on_each_pair's_order": {"agree": 1, "disagree": 0}, "mean_difference": -0.1, "mean_absolute_difference_as_percent_of_the_mean_size": 23.9, "mean_absolute_difference_in_changes_between_members_as_percent_of_their_mean_size": 30.2}, "CCSD(T) against ωB97M-V": {"on_each_member's_sign": {"agree": 1, "disagree": 0, "too_close_to_tell": 1}, "on_each_pair's_order": {"agree": 1, "disagree": 0}, "mean_difference": 0.4, "mean_absolute_difference_as_percent_of_the_mean_size": 20.9, "mean_absolute_difference_in_changes_between_members_as_percent_of_their_mean_size": 26.4}}}, {"quantity": "log₁₀ K of exchange, with no outer waters", "methods_and_checks": ["Single points in def2-TZVPD and SMD water, with any CCSD(T) in a local approximation (DLPNO) and near its basis limit, on B3LYP-D4's structures and vibrations of the lowest forms that a learned potential proposed, at 25 °C. Each species' form was chosen by ωB97M-V, allowing for outer waters, and so needn't be its lowest without them, or in another method. We found too few measured constants of this sort to check it. As a rough guide, this is the check of our binding constants. Against 553 binding constants that were measured, or follow from measured constants, ωB97M-V's values with no outer waters were 9.3 powers of ten off on average (185% of their mean size), with a mean error of +9.3."]}, {"quantity": "the product's shortest bond from the centre to that ligand, in Å", "methods_and_checks": ["B3LYP-D4 in C-PCM water, with no outer waters. Each species' form was chosen by ωB97M-V, allowing for outer waters, and so needn't be its lowest without them, or in another method."], "members": [{"member": "q = 0", "note": "In [B(C₆H₆O₇)(OH)(H₂O)].", "B3LYP-D4": 1.454}, {"member": "q = −1", "note": "In [B(C₆H₅O₇)(OH)]⁻.", "B3LYP-D4": 1.47}]}]}